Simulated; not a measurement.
{"material": "amorphous SiO₂/largely crystalline HfO₂ with an oxide layer of 75% La and 25% Dy", "family": "dipole layers between amorphous silica and largely crystalline hafnia", "design": {"dopant": "La", "codopant": "Dy", "share": 25}, "added_cations_1e14_per_cm2": {"Dy": 1.81, "La": 5.44}, "method": "Learned potentials made this structure. NEP89 quenched the two films, and PET-MAD relaxed them, and then, with every mass set to 25 u, melted the middle of the stack at 5000 K, held it at 3200 K for 4.5 ps, cooled it to 1400 K in 9 ps and then to 100 K, and relaxed it. r²SCAN in our DFT code at 500 eV (PAW, Γ point, dipole correction) then relaxed it for up to 12 steps, towards 0.12 eV/Å. Atoms tagged 0 stayed where the potentials put them, and those tagged 2 moved as one body. The undoped stacks' and crystalline oxides' values were calculated beforehand in our DFT code, with the same PAW files. A threshold shift is the vacuum step of a blank, which is the same stack with a layer of HfO₂, less this stack's. The learned potential is poor for open 4f shells, so it melted Y in place of Dy, and only the DFT relaxation tells the two apart. There Dy is trivalent, with its 4f electrons held in the core, so their levels are left out of the gap.", "check_against_measurements": "This method missed its check: for six elements, differences between mean shifts were 0.32 V off, where 0.25 was allowed and predicting no change gives 0.44. That supports a large change's direction, and not its size. The other quantities are unchecked. Measured with Dy alone, in other stacks: about −0.25 V from a 1 nm cap, of which an unknown share reached the interface (Van Elshocht et al., Journal of Vacuum Science and Technology B 27, 209, 2009).", "limits": "There is no silicon channel, gate metal or fixed charge, and the layer was put at the interface by hand. The potentials have no explicit long-range electrostatics. PET-MAD's energies favour large dipoles more than r²SCAN's do, so it probably exaggerates differences between layers. The slab's free faces can set its gap. The melt's height is fixed by an assumed volume for each oxide, which the added thickness mostly repeats.", "note": "This is one small glass. Its step scatters from glass to glass by 0.6 to 1.2 V, depending on the layer, so only the mean of many is a prediction. A state's shares are as our DFT code divides it among the atoms, and another division would give other shares.", "caution": "Some of these results are doubtful; see the notes after them.", "zero_of_the_shifts": "The blank only adds HfO₂ to HfO₂, which should shift nothing, yet its vacuum step lies 0.26 ± 0.05 V from that of the stack with no layer, for an unknown cause. So the zero of these shifts is unsure by about that much, and those from the blank were mostly more negative than the measured ones.", "threshold_shift_of_all_cells_V": {"mean": -0.62, "standard_error": 0.06, "cells": 127, "mean_from_the_stack_with_no_layer": -0.359}, "r2SCAN": {"vacuum_step_hafnia_less_silica_eV": -1.799, "slab_gap_eV": 3.89, "highest_filled_state_shares": {"Si": 0.04, "O": 0.93, "Hf": 0.0, "La": 0.03, "Dy": 0.0}, "lowest_empty_state_shares": {"Si": 0.0, "O": 0.4, "Hf": 0.59, "La": 0.0, "Dy": 0.0}, "threshold_shift_V": -0.067, "largest_force_left_eV_per_angstrom": 0.101, "dopants": {"Dy": {"effective_coordination_number": 5.26, "oxygen_bond_angstrom": 2.268, "share_of_its_oxygens_on_Si": 0.6, "share_of_its_oxygens_on_Hf": 0.4}, "La": {"effective_coordination_number": 5.1, "oxygen_bond_angstrom": 2.423, "share_of_its_oxygens_on_Si": 0.58, "share_of_its_oxygens_on_Hf": 0.5}}, "Si_O_Si_bridges": 40, "oxygens_on_one_Si": 17, "O_O_bonds": 0}, "structure_from_the_learned_potentials": {"cell_angstrom": [10.5, 10.5, 30.0], "elements": "Si O O O O Si O Si O O O O O O O O Si O O O O Si Si O Si Si Si Si O O O O O O O O O Si O O O Si Si O O O Si O Si Si Si Si O O Si O O O O O O O Si Si O O Si Si O Si O O O O O O O Hf O O O O O O Hf Hf Hf Hf Hf Hf Hf O O Hf Hf Hf Hf Hf Hf Hf Hf Hf Hf O O O O O Hf O O O Hf O O Hf O O O O O O O O O O O O O Hf O O Hf O O O O O Hf O O O O O O O O La La La La O O O O O O Dy O O Dy O La La", "tags": "00000110011001011111111110001000100000011011111001110100100101001111111022111212111212111222212111111221221221112122111222122212221122221112211211111111111111111111", "positions_angstrom": [[9.438, 1.567, 7.556], [3.667, 6.087, 7.715], [10.252, 8.343, 5.935], [7.912, 2.169, 7.708], [0.241, 3.894, 8.837], [10.096, 8.061, 12.528], [4.265, 9.466, 13.834], [0.986, 3.529, 7.463], [6.335, 0.138, 7.47], [7.569, 2.275, 11.657], [5.642, 9.172, 10.787], [3.45, 8.221, 9.238], [4.907, 9.695, 5.578], [0.868, 1.968, 11.331], [9.073, 8.654, 8.434], [1.352, 4.192, 12.868], [5.041, 3.65, 12.331], [7.752, 7.974, 15.128], [5.772, 4.056, 10.941], [2.896, 5.617, 14.838], [5.556, 9.269, 16.289], [6.126, 7.649, 10.801], [1.052, 9.098, 14.642], [3.858, 4.77, 12.631], [9.559, 4.647, 9.688], [6.342, 1.71, 7.825], [2.511, 9.424, 8.648], [1.383, 8.343, 6.138], [10.242, 7.863, 10.931], [2.467, 2.821, 7.586], [5.47, 8.047, 7.518], [5.261, 2.635, 7.009], [8.899, 9.119, 12.992], [9.355, 0.16, 6.775], [1.267, 4.969, 6.789], [10.402, 2.577, 6.7], [9.43, 6.233, 9.175], [3.481, 10.419, 5.99], [10.253, 1.352, 8.949], [1.728, 10.328, 9.789], [5.458, 6.646, 9.694], [2.72, 5.62, 6.468], [5.436, 9.946, 14.803], [8.053, 4.013, 9.581], [6.225, 1.949, 9.449], [6.112, 6.95, 12.234], [0.195, 3.23, 12.208], [7.583, 8.795, 6.19], [6.082, 9.27, 6.655], [8.42, 9.415, 14.578], [2.041, 6.603, 15.881], [9.157, 7.693, 9.735], [2.229, 6.995, 5.705], [1.008, 8.689, 13.065], [9.071, 9.065, 6.846], [2.196, 9.582, 5.42], [9.866, 2.68, 13.485], [1.453, 8.596, 7.744], [3.56, 4.339, 5.802], [7.735, 7.872, 10.457], [3.37, 10.364, 7.63], [9.686, 10.443, 10.946], [4.518, 7.212, 8.527], [3.714, 2.834, 6.489], [3.525, 8.984, 18.687], [9.951, 4.309, 11.231], [2.692, 4.382, 13.689], [6.967, 3.108, 10.398], [4.499, 2.146, 12.319], [0.399, 0.723, 10.292], [6.871, 10.056, 13.968], [3.457, 1.497, 5.559], [0.284, 9.864, 22.554], [3.788, 2.09, 22.762], [8.863, 5.855, 20.433], [10.324, 0.749, 18.439], [9.061, 0.661, 20.708], [7.286, 0.618, 24.143], [5.574, 3.474, 20.997], [7.282, 9.864, 22.555], [1.815, 0.759, 20.421], [5.501, 9.188, 20.758], [2.076, 3.718, 20.86], [5.534, 7.025, 24.573], [7.223, 4.619, 20.499], [3.786, 0.616, 24.141], [2.236, 2.325, 19.127], [7.428, 9.814, 20.372], [7.353, 4.422, 16.959], [2.035, 8.455, 23.038], [9.035, 3.208, 23.058], [9.033, 4.582, 24.527], [2.036, 1.768, 24.578], [2.064, 7.525, 19.019], [5.535, 8.455, 23.038], [9.204, 7.272, 19.054], [0.212, 10.037, 20.266], [8.927, 2.01, 19.191], [9.256, 6.582, 15.306], [4.039, 4.759, 20.451], [3.605, 10.036, 20.413], [7.284, 5.875, 24.153], [3.784, 5.875, 24.152], [1.942, 8.72, 20.834], [9.034, 7.024, 24.573], [5.533, 9.829, 24.505], [9.756, 6.717, 13.366], [2.033, 4.582, 24.527], [5.536, 3.207, 23.059], [8.526, 6.206, 17.449], [9.014, 3.325, 20.932], [3.59, 3.866, 18.755], [0.284, 5.874, 24.151], [5.615, 5.685, 16.635], [3.783, 4.615, 22.573], [0.286, 0.618, 24.141], [2.386, 2.189, 17.172], [7.217, 0.79, 18.989], [5.046, 1.024, 15.116], [0.284, 4.616, 22.572], [5.534, 4.583, 24.527], [7.285, 4.617, 22.572], [5.812, 5.78, 19.758], [0.285, 2.093, 22.763], [9.038, 9.827, 24.506], [2.034, 7.024, 24.571], [10.07, 8.707, 15.267], [3.785, 7.338, 22.756], [0.284, 7.338, 22.755], [9.035, 8.454, 23.038], [8.675, 2.86, 16.558], [0.263, 3.208, 19.002], [2.037, 3.207, 23.058], [9.036, 1.767, 24.58], [7.284, 7.338, 22.755], [7.287, 2.093, 22.764], [0.565, 6.02, 15.99], [0.588, 6.122, 19.275], [0.151, 4.583, 20.448], [5.538, 1.767, 24.58], [2.036, 9.83, 24.506], [3.316, 6.525, 20.095], [9.113, 8.608, 20.856], [3.78, 9.863, 22.553], [4.052, 1.194, 19.407], [1.468, 0.145, 14.785], [2.112, 8.142, 15.425], [7.698, 2.434, 14.207], [5.43, 7.532, 18.086], [5.392, 0.979, 17.515], [0.166, 1.642, 16.156], [2.844, 6.497, 17.292], [5.798, 3.101, 16.694], [2.968, 3.101, 14.632], [0.261, 8.603, 18.758], [8.814, 0.376, 15.213], [7.494, 8.414, 18.894], [3.846, 4.051, 16.597], [7.62, 3.64, 18.824], [6.023, 3.974, 13.599], [3.338, 0.973, 13.669], [7.94, 5.075, 15.074], [7.427, 10.408, 11.356], [5.899, 6.315, 14.232]]}, "structure_after_r2SCAN": {"cell_angstrom": [10.5, 10.5, 30.0], "elements": "Si O O O O Si O Si O O O O O O O O Si O O O O Si Si O Si Si Si Si O O O O O O O O O Si O O O Si Si O O O Si O Si Si Si Si O O Si O O O O O O O Si Si O O Si Si O Si O O O O O O O Hf O O O O O O Hf Hf Hf Hf Hf Hf Hf O O Hf Hf Hf Hf Hf Hf Hf Hf Hf Hf O O O O O Hf O O O Hf O O Hf O O O O O O O O O O O O O Hf O O Hf O O O O O Hf O O O O O O O O La La La La O O O O O O Dy O O Dy O La La", "tags": "00000110011001011111111110001000100000011011111001110100100101001111111022111212111212111222212111111221221221112122111222122212221122221112211211111111111111111111", "positions_angstrom": [[9.438, 1.567, 7.556], [3.667, 6.087, 7.715], [10.252, 8.343, 5.935], [7.912, 2.169, 7.708], [0.241, 3.894, 8.837], [10.194, 8.058, 12.475], [4.345, 9.545, 13.752], [0.986, 3.529, 7.463], [6.335, 0.138, 7.47], [7.545, 2.274, 11.678], [5.694, 9.166, 10.751], [3.45, 8.221, 9.238], [4.907, 9.695, 5.578], [0.893, 2.0, 11.325], [9.073, 8.654, 8.434], [1.376, 4.22, 12.884], [5.049, 3.727, 12.266], [7.862, 7.984, 15.083], [5.818, 4.109, 10.896], [2.979, 5.644, 14.815], [5.641, 9.342, 16.185], [6.161, 7.641, 10.768], [1.153, 9.129, 14.554], [3.87, 4.847, 12.558], [9.576, 4.652, 9.692], [6.342, 1.71, 7.825], [2.511, 9.424, 8.648], [1.383, 8.343, 6.138], [10.309, 7.871, 10.88], [2.467, 2.821, 7.586], [5.47, 8.047, 7.518], [5.261, 2.635, 7.009], [8.997, 9.104, 12.945], [9.355, 0.16, 6.775], [1.267, 4.969, 6.789], [10.402, 2.577, 6.7], [9.43, 6.233, 9.175], [3.481, 10.419, 5.99], [10.253, 1.352, 8.949], [1.753, 10.352, 9.779], [5.479, 6.643, 9.673], [2.72, 5.62, 6.468], [5.542, 10.002, 14.694], [8.089, 3.982, 9.59], [6.235, 1.947, 9.451], [6.131, 6.932, 12.194], [0.226, 3.252, 12.211], [7.583, 8.795, 6.19], [6.082, 9.27, 6.655], [8.527, 9.424, 14.519], [2.144, 6.666, 15.84], [9.187, 7.694, 9.726], [2.229, 6.995, 5.705], [1.107, 8.703, 12.987], [9.071, 9.065, 6.846], [2.196, 9.582, 5.42], [9.898, 2.698, 13.492], [1.453, 8.596, 7.744], [3.56, 4.339, 5.802], [7.78, 7.853, 10.476], [3.37, 10.364, 7.63], [9.748, 10.449, 10.95], [4.518, 7.212, 8.527], [3.714, 2.834, 6.489], [3.649, 9.14, 18.597], [9.978, 4.328, 11.238], [2.747, 4.427, 13.645], [6.98, 3.104, 10.394], [4.469, 2.24, 12.214], [0.436, 0.749, 10.286], [6.976, 10.039, 13.87], [3.457, 1.497, 5.559], [0.371, 10.1, 22.465], [3.876, 2.326, 22.673], [8.942, 6.056, 20.339], [10.498, 0.936, 18.343], [9.143, 0.863, 20.539], [7.374, 0.854, 24.054], [5.657, 3.678, 20.926], [7.37, 10.1, 22.466], [1.911, 0.939, 20.352], [5.598, 9.388, 20.675], [2.159, 3.885, 20.784], [5.622, 7.261, 24.484], [7.302, 4.832, 20.431], [3.874, 0.852, 24.052], [2.3, 2.479, 19.03], [7.526, 10.003, 20.255], [7.446, 4.489, 16.91], [2.122, 8.691, 22.949], [9.123, 3.444, 22.969], [9.121, 4.818, 24.438], [2.124, 2.004, 24.489], [2.151, 7.699, 18.936], [5.623, 8.691, 22.949], [9.3, 7.441, 18.951], [0.294, 10.245, 20.141], [9.003, 2.218, 18.986], [9.358, 6.594, 15.25], [4.102, 4.924, 20.36], [3.692, 10.206, 20.322], [7.372, 6.11, 24.064], [3.872, 6.111, 24.063], [2.027, 8.91, 20.736], [9.122, 7.26, 24.484], [5.621, 10.065, 24.416], [9.875, 6.711, 13.321], [2.12, 4.818, 24.438], [5.624, 3.443, 22.97], [8.618, 6.299, 17.383], [9.097, 3.528, 20.828], [3.657, 4.018, 18.661], [0.372, 6.11, 24.062], [5.716, 5.738, 16.603], [3.871, 4.851, 22.484], [0.373, 0.854, 24.052], [2.512, 2.285, 17.084], [7.296, 0.933, 18.836], [5.22, 1.102, 14.968], [0.372, 4.852, 22.483], [5.622, 4.819, 24.438], [7.373, 4.853, 22.483], [5.867, 5.98, 19.714], [0.373, 2.329, 22.674], [9.125, 10.063, 24.417], [2.121, 7.26, 24.482], [10.177, 8.741, 15.199], [3.873, 7.574, 22.667], [0.372, 7.574, 22.666], [9.123, 8.69, 22.949], [8.796, 2.849, 16.755], [0.36, 3.408, 18.906], [2.124, 3.443, 22.969], [9.124, 2.003, 24.491], [7.372, 7.574, 22.666], [7.375, 2.328, 22.675], [0.667, 6.086, 15.966], [0.67, 6.31, 19.197], [0.235, 4.762, 20.352], [5.626, 2.003, 24.491], [2.124, 10.066, 24.418], [3.358, 6.684, 20.044], [9.211, 8.813, 20.76], [3.868, 10.099, 22.464], [4.132, 1.355, 19.314], [1.56, 0.18, 14.698], [2.224, 8.188, 15.334], [7.672, 2.439, 14.164], [5.527, 7.639, 18.018], [5.436, 1.026, 17.421], [0.26, 1.691, 16.044], [2.955, 6.62, 17.244], [5.926, 3.14, 16.576], [3.078, 3.141, 14.567], [0.351, 8.778, 18.651], [8.863, 0.392, 15.176], [7.58, 8.572, 18.803], [3.964, 4.108, 16.512], [7.624, 3.809, 18.789], [6.02, 4.015, 13.556], [3.418, 1.038, 13.596], [8.07, 5.045, 15.028], [7.494, 10.387, 11.306], [5.969, 6.354, 14.194]]}, "notes_on_the_results": {"known_limit": "Where our DFT code holds a lanthanide's 4f shell in the core, it uses pslibrary's PAW files with an added f projector. That projector was set by agreement with VASP, so a repeat in VASP isn't wholly independent. "}, "run_times": ["melt and quench of 2 cells with the learned potential PET-MAD, 64 runs (164 atoms): 2,838 to 6,521 s each on 4 vCPUs (AMD EPYC, Intel Xeon).", "r²SCAN relaxation in our DFT code, 127 runs (164 atoms): 148 to 838 s each on 16 vCPUs (AMD EPYC, Intel Xeon).", "HSE06 single point in our DFT code, 4 runs (164 atoms): 502 to 893 s each on 16 vCPUs (AMD EPYC, Intel Xeon)."]}